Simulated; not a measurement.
{"formula": "BeInF3", "space_group": "Pnma", "property": "spin–orbit splittings at the band edges", "method": {"name": "r²SCAN with spin–orbit coupling", "program": "dft", "known_error": "In our tests on 11 semiconductors with no atom heavier than tellurium, r²SCAN's split-off energies were typically 5% under the measured ones (in Carrier and Wei, arXiv:cond-mat/0403409), while its gaps are usually too narrow, and its spin splittings have had only one test against measurement (Sakano et al., arXiv:1205.3005)."}, "notes": ["The bands, and so the gap, were made self-consistent with spin–orbit coupling, with no atom moved.", "The crystal has an inversion, which with time reversal keeps every level twofold, so no band's spins are split.", "Coordinates of k are in the reciprocal axes of the conventional cell.", "The remaining notes are on the crystal's structure and ground state.", "The gap of a halide in r²SCAN is typically 25 to 35% too narrow, by our tests."], "values": {"r²SCAN_gap_without_the_coupling_eV": 2.62, "r²SCAN_gap_with_the_coupling_eV": 2.6, "valence_top_at": "Γ", "conduction_bottom_at": "zone-boundary point k = (0.5, 0, 0.5)", "valence_spin_splitting_meV": 0, "valence_spin_splitting_coefficient_α_eV_Å": 0, "conduction_spin_splitting_meV": 0, "conduction_spin_splitting_coefficient_α_eV_Å": 0}, "structure": {"cell": {"a": 4.67, "b": 11.268, "c": 5.527}, "sites": [["Be", "4c", 0.0487, 0.25, 0.4164], ["In", "4a", 0, 0, 0], ["F", "4c", 0.3782, 0.25, 0.3358], ["F", "8d", 0.0123, 0.634, 0.4553]], "relaxed_in": "r²SCAN", "starting_structure": "a calculated one from the Alexandria database"}, "ground_state": {"method": "r²SCAN", "program": "dft", "energy_above_hull_meV_per_atom": 72, "magnetic_order": "none"}, "notes_on_the_results": {"notes": ["Without the coupling, neither edge is a threefold level that lies clear of the other bands, so no split-off energy is given."]}, "run_times": {"this_property": ["r²SCAN+SOC single point with band energies (20 atoms, 40 k-points, with a search for the band edges over many further k-points): 12 s on 16 vCPUs (Intel Xeon)."]}}